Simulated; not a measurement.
{"material": "amorphous Ge₂₅In₂₀As₆Se₄₉", "nominal_atomic_percent": {"As": 6.0, "Ge": 25.0, "In": 20.0, "Se": 49.0}, "how_its_cells_were_made": "A learned potential (a NEP) cooled 6 melts of about 100 atoms (starting temperature 1200 K) at 0.7 K/ps, under 0.3 GPa, and another, PET-MAD, annealed them. VASP, in r²SCAN+rVV10 without spin, then relaxed each glass's atoms and volume at 0 K. The melts were cooled under a load, which was chosen to bring six trial glasses near their measured densities. So fast a quench leaves more disorder than a real glass has, and the composition may really crystallise or unmix.", "cells": 6, "density": {"method": "The volume that VASP's r²SCAN+rVV10 gave after the learned potential's quench.", "known_error": "It was about 4% under the measured density in 32 chalcogenide glasses and films.", "g_per_cm3": 5.2}, "thermal_conductivity": {"method": "Calculated by the harmonic theory of Allen and Feldman, in r²SCAN+rVV10 without spin, by our plane-wave PAW DFT code. That relaxed each cell's atoms again at its volume, to 0.003 eV/Å, and found its force constants by perturbation theory, at 300 eV and Γ. They were interpolated to 4×4×4 wavevectors, with the long-ranged forces of the Born charges. Those forces are left out in cells 5 and 6, and the levels there are smeared by 0.05 eV. A mode's diffusivity sums its couplings to the others by the heat flux, and we gave that sum's delta function a Gaussian's standard deviation of 0.4 to 0.43 meV, which is four spacings of the lower half of the modes. The modes have Bose–Einstein statistics, and the structure is frozen at every temperature. Anharmonicity, the long free paths of sound waves, any electrons' heat and a film's interfaces are left out.", "known_error": "It usually reads low, and it failed its check on changes. For about 35 chalcogenide glasses and films at room temperature, it gave a median of about 0.75 of the measured value, and 0.6 to 1.15 for eight in ten. Most bulk selenides read about 0.7, as did Ge₂Sb₂Te₅, the best-measured film, while one laboratory's films and two Te-rich glasses mostly read high. It followed the changes among bulk Ge–Ga–Se glasses, but among like tellurides it did worse than assuming none. Other temperatures are unchecked, and many such glasses soften or crystallise below 600 K.", "numerical_tests": "In tests on about ten chalcogenide cells, another k-point moved the value at 300 K by up to 4%, and the recommended 500 eV by about 1% at most. Leaving out the Born charges' forces lowered it by 2 to 6%. VASP's force constants, with our own sum, gave 7% more in one cell. Twice the atoms moved GeSe₂'s by −1 ± 3%.", "at_300_k_w_per_m_k": 0.208, "its_standard_error_over_the_cells": 0.006, "by_cell_at_300_k_w_per_m_k": {"1": 0.208, "2": 0.198, "3": 0.232, "4": 0.201, "5": 0.217, "6": 0.193}, "thermal_diffusivity_at_300_k_mm2_per_s": 0.141, "by_temperature_w_per_m_k": {"100 K": 0.183, "150 K": 0.198, "200 K": 0.204, "250 K": 0.207, "300 K": 0.208, "400 K": 0.21, "500 K": 0.211, "600 K": 0.211}, "notes_on_the_results": {"cautions": ["Cell 5: Its response to a field was very uneven, or off by over 10% by the program's estimate, so it was run again without the field.", "Cell 6: Its response to a field was very uneven, or off by over 10% by the program's estimate, so it was run again without the field."]}}, "minimum_thermal_conductivity": {"method": "Cahill and Pohl's formula, for comparison, with the speeds of sound from Voigt's averages of VASP's r²SCAN+rVV10 elastic constants. For those a learned potential proposed how the ions follow a strain.", "known_error": "It reads high. For about 35 chalcogenides, the value at 300 K was a median 1.3 times the measured one, and 1.1 to 2.1 for eight in ten. Such cells' Young's moduli average about 14% under the measured ones, so the speeds are probably a little low.", "longitudinal_and_transverse_speeds_km_per_s": [2.93, 1.56], "at_300_k_w_per_m_k": 0.37, "at_high_temperature_w_per_m_k": 0.37}, "thermodynamics": {"method": "Our harmonic sums over the same r²SCAN+rVV10 modes of our DFT code, at constant volume.", "known_error": "They weren't checked against measurements. They leave out anharmonicity, expansion, the glass transition and the configurational entropy.", "heat_capacity_j_per_g_k": {"100 K": 0.215, "150 K": 0.253, "200 K": 0.27, "250 K": 0.278, "300 K": 0.283, "400 K": 0.289, "500 K": 0.291, "600 K": 0.293}, "vibrational_entropy_at_300_k_j_per_k_and_mole_of_atoms": 41.4, "zero_point_energy_mev_per_atom": 24.7}, "vibrations": {"method": "Our sums over the same harmonic r²SCAN+rVV10 modes and Allen–Feldman diffusivities of our DFT code, with the cells pooled. A participation ratio is 1 where all atoms share a mode's energy equally.", "known_error": "They weren't checked against measurements. In four cells of various glasses, VASP's wavenumbers agreed within about 5 cm⁻¹ (root mean square). So small a cell describes the lowest band poorly, and overstates a localised mode's participation ratio.", "columns": ["per cent of the modes", "their mean diffusivity in mm²/s", "per cent of the conductivity at 300 K", "their mean participation ratio at Γ", "per cent of the infrared intensity at Γ, by the Born charges of cells 1, 2, 3 and 4"], "by_wavenumber_per_cm": {"0 to 20": [1.2, 0.759, 6.9, 0.13, 0.1], "20 to 40": [7.0, 0.341, 17.6, 0.41, 1.5], "40 to 60": [11.3, 0.247, 20.6, 0.47, 2.7], "60 to 80": [11.6, 0.2, 17.0, 0.49, 4.5], "80 to 100": [10.0, 0.151, 11.1, 0.45, 5.2], "100 to 120": [7.7, 0.113, 6.3, 0.36, 6.4], "120 to 140": [5.7, 0.077, 3.2, 0.27, 8.0], "140 to 160": [7.2, 0.082, 4.2, 0.28, 12.4], "160 to 180": [7.9, 0.076, 4.2, 0.28, 14.6], "180 to 200": [8.7, 0.072, 4.3, 0.28, 17.9], "200 to 220": [7.7, 0.054, 2.8, 0.23, 10.2], "220 to 240": [5.5, 0.032, 1.2, 0.15, 6.4], "240 to 260": [3.9, 0.015, 0.4, 0.07, 4.9], "260 to 280": [3.2, 0.01, 0.2, 0.06, 3.5], "280 to 300": [1.3, 0.006, 0.1, 0.04, 1.8], "300 to 320": [0.1, 0.0, 0.0, 0.03, 0.0]}}, "dielectric_response": {"method": "Perturbation theory in r²SCAN+rVV10 by our DFT code, on one shifted k-point, with the ions' part from the harmonic modes at Γ. One soft mode can dominate that part in a cell, so these are medians over cells 1, 2, 3 and 4.", "known_error": "These weren't checked against measurements, and defect levels in a quenched cell's gap can inflate them. In 99 chalcogenide cells the electronic constant was a median 6% above that of a method in VASP, and the static one 9%. In cells 1, 2, 3 and 4, the program warned that the k-points may be too few for this response.", "electronic_dielectric_constant": 11.5, "static_dielectric_constant": 21.7, "mean_born_charges_e": {"As": -0.43, "Ge": 1.88, "In": 3.06, "Se": -2.16}}, "run_times": ["r²SCAN+rVV10 relaxation, perturbation theory with a field and Allen–Feldman sums in our DFT code, 6 runs (100 atoms): 905 to 1,080 s each on 16 vCPUs (AMD EPYC).", "r²SCAN+rVV10 relaxation, perturbation theory and Allen–Feldman sums in our DFT code, 2 runs (100 atoms): 743 to 840 s each on 16 vCPUs (AMD EPYC)."]}